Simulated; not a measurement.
{"formula": "YCo4Sb2", "space_group": "P4_2/mnm", "property": "Bader charges", "method": {"name": "r²SCAN, with Bader's analysis of the density", "program": "our DFT code", "known_error": "In our tests on over 100 crystals, our DFT code's and VASP's mean charges of an element differed by 0.01 e in the median, and by about 0.3 e at most, in perchlorates, where our DFT code's match a calculation with all the electrons."}, "notes": ["A Bader charge is not an oxidation state: in a salt it's usually smaller, and in an alloy it also counts how the atoms share the space.", "Our own script averages the atoms' charges, and gives any maximum of the density on a bond between two like atoms of a non-metal or metalloid to those atoms.", "Electrons between the atoms, as in an electride, count as an atom's unless the density has a maximum there.", "The values leave out spin–orbit coupling.", "The remaining notes are on the crystal's structure and ground state.", "r²SCAN puts the magnetic metals Cr, Fe and Co too low in energy beside many of their compounds, so one that has been made can seem unstable, most of all where that element is among its competing phases.", "r²SCAN can give a metal moments that are too large, or that the real one lacks, and can choose the wrong order."], "structure": {"cell": {"a": 7.571, "c": 4.053}, "sites": [["Y", "2a", 0, 0, 0], ["Co", "8i", 0.1317, 0.587, 0], ["Sb", "4f", 0.2835, 0.2835, 0]], "relaxed_in": "r²SCAN", "starting_structure": "a guess, made by putting other elements into a known structure and scaling its cell"}, "values": {"mean_charges_e": {"Y": 1.67, "Co": -0.04, "Sb": -0.76}, "mean_basin_volumes_Å3": {"Y": 15.4, "Co": 13.1, "Sb": 24.2}}, "ground_state": {"method": "r²SCAN", "program": "our DFT code", "energy_above_hull_meV_per_atom": 227, "magnetic_order": "ferromagnetic"}, "run_times": {"this_property": ["Our DFT code, r²SCAN single point with Bader charges (14 atoms, 384 k-points, spin-polarised): 91 s on 16 vCPUs (Intel Xeon)."]}}